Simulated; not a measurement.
{"formula": "Sc3Cu7Zn2", "space_group": "R-3m", "property": "electric field gradients and quadrupole couplings", "method": {"name": "r²SCAN", "program": "dft", "known_error": "In our tests on 74 crystals, 83 quadrupole couplings of various elements lay typically 10% from the measured ones, and within 25% four times in five, though small ones can be far off."}, "notes": ["The gradients are for atoms at rest. Vzz is the tensor's principal value of largest size. A coupling is the size of eQVzz/h, for the isotope's tabulated quadrupole moment Q (Stone, IAEA, INDC(NDS)-0833, 2021). A site's number counts its element's sites in the structure's order."], "caution": "Some of these results are doubtful; see the notes after them.", "structure": {"cell": {"a": 5.001, "c": 24.136}, "sites": [["Sc", "3a", 0, 0, 0], ["Sc", "6c", 0, 0, 0.1413], ["Cu", "3b", 0, 0, 0.5], ["Cu", "18h", 0.1653, 0.8347, 0.2488], ["Zn", "6c", 0, 0, 0.3332]], "relaxed_in": "r²SCAN", "starting_structure": "a calculated one from the Alexandria database"}, "values": {"sites": {"Sc1": {"Vzz_1e21_V_per_m2": 0.72, "asymmetry": 0.0, "isotope": "45Sc", "quadrupole_coupling_size_MHz": 3.81, "highest_NQR_line_MHz": 0.817}, "Sc2": {"Vzz_1e21_V_per_m2": -0.18, "asymmetry": 0.0, "isotope": "45Sc", "quadrupole_coupling_size_MHz": 0.965, "highest_NQR_line_MHz": 0.207}, "Cu1": {"Vzz_1e21_V_per_m2": -4.07, "asymmetry": 0.0, "Vzz_axis": "along c", "isotope": "63Cu", "quadrupole_coupling_size_MHz": 21.6, "highest_NQR_line_MHz": 10.8}, "Cu2": {"Vzz_1e21_V_per_m2": -2.9, "asymmetry": 0.56, "Vzz_axis": "at 40° to its shortest bond (to Cu)", "isotope": "63Cu", "quadrupole_coupling_size_MHz": 15.4, "highest_NQR_line_MHz": 8.1}, "Zn": {"Vzz_1e21_V_per_m2": -3.5, "asymmetry": 0.0, "isotope": "67Zn", "quadrupole_coupling_size_MHz": 10.3, "highest_NQR_line_MHz": 3.1}}}, "ground_state": {"method": "r²SCAN", "program": "dft", "energy_above_hull_meV_per_atom": 29, "magnetic_order": "none"}, "notes_on_the_results": {"notes": ["At Cu2, a coarser mesh of k-points changes the gradient by 5%.", "By Löwdin's projections, Cu1's d orbitals hold 9.72 electrons, and dxy + dx²−y² − (dxz + dyz)/2 − dz² is −0.01, with z along the axis of Vzz; Cu2's d orbitals hold 9.74 electrons, and dxy + dx²−y² − (dxz + dyz)/2 − dz² is −0.01, with z along the axis of Vzz. These counts move charge from anions to cations, so they compare only between sites with like neighbours, and to about 0.03 electron. A positive imbalance makes Vzz more positive, but uneven p orbitals, which aren't counted, often outweigh it.", "At Sc1, Sc2 and Zn, a coarser mesh of k-points may change the gradient by up to a quarter, or by 0.04 × 10²¹ V/m² where it is small."]}, "run_times": {"this_property": ["r²SCAN single point with electric field gradients (12 atoms, 1,323 k-points): 20 s on 16 vCPUs (AMD EPYC).", "r²SCAN single point with electric field gradients (12 atoms, 500 k-points): 27 s on 4 vCPUs (AMD EPYC).", "r²SCAN single point (12 atoms, 500 k-points): 37 s on 4 vCPUs (AMD EPYC).", "Together these used 9.6 vCPU-minutes."]}}